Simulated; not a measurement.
{"formula": "C11H16O8", "space_group": "P2_1", "property": "effective masses", "method": {"name": "r²SCAN+rVV10 without spin–orbit coupling or phonons, as the bare bands' conductivity masses, averaged over each edge's carriers at 300 K", "program": "The DFT code and BoltzTraP2 26.3.1"}, "notes": ["A carrier's mass is the harmonic mean over directions.", "The distance to the next band is the least at one k-point, among the states within 0.1 eV of the edge.", "A density-of-states mass gives the effective density of states at 300 K, and can lie under the conductivity mass where a band isn't parabolic.", "Values are capped at 50 mₑ. A heavier mass is only rough, and the interpolation's noise can make it far too light.", "Coordinates of k are in the reciprocal axes of the conventional cell.", "The remaining notes are on the crystal's structure and ground state.", "In a crystal of molecules, the gap in r²SCAN+rVV10 was typically 35 to 45% narrower than by G₀W₀ in our tests."], "caution": "Some of these results are doubtful; see the notes after them.", "structure": {"cell": {"a": 5.725, "b": 6.765, "c": 14.89, "beta": 97.76}, "sites": [["C", "2a", 0.0219, 0, 0.4859], ["C", "2a", 0.0584, 0.7345, 0.7853], ["C", "2a", 0.0575, 0.5349, 0.153], ["C", "2a", 0.147, 0.7394, 0.1803], ["C", "2a", 0.1459, 0.0281, 0.5676], ["C", "2a", 0.1744, 0.0475, 0.9102], ["C", "2a", 0.1758, 0.1298, 0.3452], ["C", "2a", 0.186, 0.9708, 0.4177], ["C", "2a", 0.297, 0.8477, 0.9241], ["C", "2a", 0.3075, 0.7346, 0.8368], ["C", "2a", 0.3956, 0.024, 0.5572], ["H", "2a", 0.0283, 0.8044, 0.2245], ["H", "2a", 0.0634, 0.1616, 0.1734], ["H", "2a", 0.0839, 0.0479, 0.6325], ["H", "2a", 0.138, 0.8306, 0.1194], ["H", "2a", 0.1677, 0.4978, 0.5314], ["H", "2a", 0.1683, 0.8236, 0.3872], ["H", "2a", 0.1892, 0.4566, 0.1193], ["H", "2a", 0.197, 0.7568, 0.9666], ["H", "2a", 0.2232, 0.2722, 0.3769], ["H", "2a", 0.2556, 0.2123, 0.0163], ["H", "2a", 0.2934, 0.1482, 0.8803], ["H", "2a", 0.3035, 0.0933, 0.299], ["H", "2a", 0.4018, 0.6657, 0.2781], ["H", "2a", 0.4254, 0.8085, 0.7948], ["H", "2a", 0.4396, 0.4666, 0.8112], ["H", "2a", 0.4731, 0.4439, 0.9731], ["O", "2a", 0.018, 0.4311, 0.2337], ["O", "2a", 0.0562, 0.6358, 0.703], ["O", "2a", 0.1293, 0.1176, 0.9957], ["O", "2a", 0.3869, 0.5403, 0.861], ["O", "2a", 0.3859, 0.7448, 0.2228], ["O", "2a", 0.4176, 0.983, 0.4693], ["O", "2a", 0.4299, 0.5511, 0.3878], ["O", "2a", 0.4695, 0.3787, 0.0317]], "relaxed_in": "r²SCAN+rVV10", "starting_structure": "a measured one from the Crystallography Open Database"}, "values": {"electron_mass_mₑ": 11, "electron_masses_by_direction_mₑ": {"along a": 5.7, "along b": 9.6, "normal to the ab plane": "over 50"}, "electron_density_of_states_mass_mₑ": 9.7, "effective_density_of_conduction_states_at_300_K_per_cm3": 7.6e+20, "conduction_bottom_at": "near k = (0, 0.22, 0.38)", "distance_to_the_next_conduction_band_eV": 0.0, "hole_mass_mₑ": 6.8, "hole_masses_by_direction_mₑ": {"along a": 3.9, "along b": 5.4, "normal to the ab plane": "over 50"}, "hole_density_of_states_mass_mₑ": 5.1, "effective_density_of_valence_states_at_300_K_per_cm3": 2.9e+20, "valence_top_at": "Γ", "distance_to_the_next_valence_band_eV": 0.07}, "ground_state": {"method": "r²SCAN+rVV10", "program": "dft", "energy_above_hull_meV_per_atom": 243, "magnetic_order": "none"}, "notes_on_the_results": {"notes": ["The conduction band comes within 0.02 eV of its bottom at the zone-boundary point k = (0, 0, 0.5) too.", "Electrons, whose edge lies at a point near k = (0, 0.22, 0.38): 5.66 mₑ along a, 9.60 along b and over 2800 normal to the ab plane, with a harmonic mean of 10.7. Their band comes within 0.02 eV of that edge at the zone-boundary point k = (0, 0, 0.5), where the gap counts as direct. Their density-of-states mass, with all bands and valleys, is 9.70 mₑ. At the edge's own wavevector, the next band lies 0.21 eV higher. Among the states within 0.1 eV of the edge, that vertical distance falls to zero.", "The valence band comes within 0.02 eV of its top at the zone-boundary point k = (0, 0, 0.5) too.", "Holes, whose edge lies at Γ: 3.91 mₑ along a, 5.44 along b and over 16000 normal to the ab plane, with a harmonic mean of 6.82. Their band comes within 0.02 eV of that edge at the zone-boundary point k = (0, 0, 0.5), where the gap counts as direct. Their density-of-states mass, with all bands and valleys, is 5.06 mₑ. At the edge's own wavevector, the next band lies 0.23 eV lower. Among the states within 0.1 eV of the edge, that vertical distance falls to about 0.07 eV.", "HSE06 puts the conduction bottom at Γ, so the electrons' masses may differ from these."], "on_the_method": {"known_error": "We have no test on crystals of molecules or on bands as narrow as its electrons' and holes', whose masses depend strongly on the functional, and whose real carriers often hop as small polarons."}}, "run_times": {"this_property": ["r²SCAN+rVV10 single point with band energies, 6 runs (70 atoms, 16 k-points): from 10 s (bands at 2 k-points) to 1.9 min (bands at 320 k-points) on 16 vCPUs (AMD EPYC), summing to 6.4 min.", "BoltzTraP2, band interpolation and Boltzmann transport (70 atoms, 4 bands, 249 irreducible k-points): 3 s on 4 vCPUs (AMD EPYC).", "Together these used 1.7 vCPU-hours."]}}